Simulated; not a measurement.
{"formula": "Sr2Pt3Zn4", "space_group": "Cmce", "property": "electric field gradients and quadrupole couplings", "method": {"name": "r²SCAN", "program": "dft", "known_error": "These runs use's own PAW data, which differ from the ground state's."}, "notes": ["The gradients are for atoms at rest. Vzz is the tensor's principal value of largest size. A coupling is the size of eQVzz/h, for the isotope's tabulated quadrupole moment Q (Stone, IAEA, INDC(NDS)-0833, 2021). A site's number counts its element's sites in the structure's order.", "Spin–orbit coupling is left out, which can move the gradients at and beside Pt. In our tests it moved some heavy elements' by next to nothing, and Bi's in Bi₂Se₃ by over half."], "caution": "Some of these results are doubtful; see the notes after them.", "structure": {"cell": {"a": 5.761, "b": 15.281, "c": 7.829}, "sites": [["Sr", "8f", 0, 0.1149, 0.4067], ["Pt", "4a", 0, 0, 0], ["Pt", "8e", 0.25, 0.2743, 0.25], ["Zn", "8e", 0.25, 0.4432, 0.25], ["Zn", "8f", 0, 0.1831, 0.013]], "relaxed_in": "r²SCAN", "starting_structure": "a calculated one from the Alexandria database"}, "values": {"sites": {"Sr": {"Vzz_1e21_V_per_m2": 2.12, "asymmetry": 0.61, "isotope": "87Sr", "quadrupole_coupling_size_MHz": 15.6, "highest_NQR_line_MHz": 2.52}, "Pt1": {"Vzz_1e21_V_per_m2": 8.55, "asymmetry": 0.1, "Vzz_axis": "towards a neighbouring Zn"}, "Pt2": {"Vzz_1e21_V_per_m2": -24.8, "asymmetry": 0.43, "Vzz_axis": "along a (towards a neighbouring Pt)"}, "Zn1": {"Vzz_1e21_V_per_m2": 7.77, "asymmetry": 0.82, "isotope": "67Zn", "quadrupole_coupling_size_MHz": 22.9, "highest_NQR_line_MHz": 6.24}, "Zn2": {"Vzz_1e21_V_per_m2": -3.63, "asymmetry": 0.58, "isotope": "67Zn", "quadrupole_coupling_size_MHz": 10.7, "highest_NQR_line_MHz": 3.03}}}, "ground_state": {"method": "r²SCAN", "program": "dft", "energy_above_hull_meV_per_atom": 69, "magnetic_order": "none"}, "notes_on_the_results": {"notes": ["By Löwdin's projections in the DFT code, Pt1's d orbitals hold 9.27 electrons, and dxy + dx²−y² − (dxz + dyz)/2 − dz² is −0.02, with z along the axis of Vzz; Pt2's d orbitals hold 9.26 electrons, and dxy + dx²−y² − (dxz + dyz)/2 − dz² is +0.10, with z along the axis of Vzz. These counts move charge from anions to cations, so they compare only between sites with like neighbours, and to about 0.03 electron. A positive imbalance makes Vzz more positive, but uneven p orbitals, which aren't counted, often outweigh it.", "The gradient at Pt1 and Pt2 is what is left of large parts that cancel.", "At Sr, Zn1 and Zn2, a coarser mesh of k-points may change the gradient by up to a quarter, or by 0.04 × 10²¹ V/m² where it is small.", "We haven't compared a gradient at Pt1 and Pt2 with measurement, so the known error doesn't cover it.", "Where the asymmetry is near 1, Vzz's sign and axis say little."]}, "run_times": {"this_property": ["r²SCAN single point with electric field gradients (18 atoms, 600 k-points): 2.5 min on 4 vCPUs (Intel Xeon).", "r²SCAN single point with electric field gradients on a coarser k-mesh as a check (18 atoms, 300 k-points): 1.8 min on 4 vCPUs (Intel Xeon).", "r²SCAN single point (18 atoms, 300 k-points): 43 s on 16 vCPUs (Intel Xeon).", "Together these used 29 vCPU-minutes."]}}